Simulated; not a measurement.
{"formula": "Pb5(PO4)3F", "space_group": "P6_3/m", "property": "spin–orbit splittings at the band edges", "method": {"name": "r²SCAN with spin–orbit coupling", "program": "dft", "known_error": "In our tests on 11 semiconductors with no atom heavier than tellurium, r²SCAN's split-off energies were typically 5% under the measured ones (in Carrier and Wei, arXiv:cond-mat/0403409), while its gaps are usually too narrow, and its spin splittings have had only one test against measurement (Sakano et al., arXiv:1205.3005)."}, "notes": ["The bands, and so the gap, were made self-consistent with spin–orbit coupling, with no atom moved.", "The crystal has an inversion, which with time reversal keeps every level twofold, so no band's spins are split.", "Coordinates of k are in the reciprocal axes of the conventional cell.", "The remaining notes are on the crystal's structure and ground state.", "The gap in r²SCAN is typically 20 to 30% too narrow, by our tests.", "With spin–orbit coupling a gap in r²SCAN is usually too narrow, so it needn't be nearer the real one than the gap without."], "caution": "The crystal's structure or ground state is in some doubt; see the notes after the results.", "values": {"r²SCAN_gap_without_the_coupling_eV": 4.25, "r²SCAN_gap_with_the_coupling_eV": 3.75, "valence_top_at": "A", "conduction_bottom_at": "near k = (0.08, 0, 0)", "valence_spin_splitting_meV": 0, "valence_spin_splitting_coefficient_α_eV_Å": 0, "conduction_spin_splitting_meV": 0, "conduction_spin_splitting_coefficient_α_eV_Å": 0}, "structure": {"cell": {"a": 9.896, "c": 7.41}, "sites": [["Pb", "4f", "1/3", "2/3", 0.0033], ["Pb", "6h", 0.2491, 0.0008, 0.25], ["P", "6h", 0.403, 0.3706, 0.25], ["O", "6h", 0.1444, 0.6603, 0.25], ["O", "6h", 0.5362, 0.121, 0.25], ["O", "12i", 0.0858, 0.3486, 0.5822], ["F", "2a", 0, 0, 0.25]], "relaxed_in": "r²SCAN", "starting_structure": "a calculated one from the Materials Project"}, "ground_state": {"method": "r²SCAN", "program": "dft", "energy_above_hull_meV_per_atom": 0, "magnetic_order": "none"}, "notes_on_the_results": {"notes": ["Without the coupling, neither edge is a threefold level that lies clear of the other bands, so no split-off energy is given.", "The remaining notes are on the crystal's structure and ground state.", "The ground state's band edges weren't searched for again with spin–orbit coupling, so its gap with that may be too wide."]}, "run_times": {"this_property": ["r²SCAN+SOC single point with band energies (42 atoms, 3×3×3 k-mesh, with a search for the band edges over many further k-points): 36 s on 16 vCPUs (AMD EPYC)."]}}